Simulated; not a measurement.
{"formula": "Li3AsO4", "space_group": "Pmn2_1", "property": "Seebeck coefficient against doping and temperature", "of": {"carriers": "electrons"}, "method": {"name": "Boltzmann equation at a constant relaxation time, on HSE06's bands with spin–orbit coupling, as our own script fitted them to its levels and r²SCAN's", "program": "The DFT code and BoltzTraP2 26.3.1", "known_error": "In our only tests with gaps over 1 eV in r²SCAN, on three oxides and TiCoSb, whose gaps reach 2.2 eV, it fell short of all 14 measured coefficients, typically by a third."}, "notes": ["BoltzTraP2 interpolated the bands from 113 k-points that symmetry leaves distinct, and misses further points near the edges by about 2 meV.", "Each mass is that of one parabolic band with as many electrons and the same conductivity or Seebeck coefficient.", "The values without an axis are for grains of all orientations side by side.", "While one sign of carrier conducts, the coefficient depends on how the relaxation time changes with energy, and not on its length. The second set of values has scattering in proportion to the density of states, which in doped crystals missed measurements by more, nearly always falling short, and sometimes had the wrong sign.", "The highest power factor is sought among the dopings of 10¹⁷ to 10²¹ per cm³ that give the coefficient the carriers' own sign, and leave the Fermi level within 0.5 eV of the gap.", "Doping only moves the Fermi level in the static crystal's bands, which is crude at 10²¹ per cm³. Phonon drag and polarons are left out, and whether the crystal can be so doped or so heated isn't calculated.", "The remaining notes are on the crystal's structure and ground state.", "The gap in r²SCAN is typically 20 to 30% too narrow, by our tests."], "caution": "Some of these results are doubtful; see the notes after them.", "values": {"net_doping_per_cm3": [1e+18, 1e+19, 1e+20, 1e+21], "seebeck_coefficient_microvolt_per_K": {"300 K": [-422, -230, -78, null], "600 K": [-513, -317, -139, null], "900 K": [-566, -369, -183, null]}, "seebeck_coefficient_with_scattering_by_density_of_states_microvolt_per_K": {"300 K": [-372, -185, -51, null], "600 K": [-463, -268, -99, null], "900 K": [-515, -319, -137, null]}, "seebeck_coefficient_by_axis_microvolt_per_K": {"a": {"300 K": [-422, -230, -78, null], "600 K": [-513, -317, -139, null], "900 K": [-567, -370, -183, null]}, "b": {"300 K": [-421, -230, -78, null], "600 K": [-512, -316, -138, null], "900 K": [-566, -369, -182, null]}, "c": {"300 K": [-422, -230, -78, null], "600 K": [-513, -317, -139, null], "900 K": [-567, -370, -183, null]}}, "conductivity_over_relaxation_time_1e18_per_ohm_m_s": {"300 K": [0.048, 0.48, 4.6, null], "600 K": [0.047, 0.46, 4.5, null], "900 K": [0.045, 0.45, 4.4, null]}, "conductivity_over_relaxation_time_by_axis_1e18_per_ohm_m_s": {"a": {"300 K": [0.049, 0.48, 4.7, null], "600 K": [0.047, 0.47, 4.6, null], "900 K": [0.046, 0.46, 4.5, null]}, "b": {"300 K": [0.047, 0.46, 4.4, null], "600 K": [0.045, 0.45, 4.3, null], "900 K": [0.043, 0.43, 4.2, null]}, "c": {"300 K": [0.049, 0.49, 4.7, null], "600 K": [0.048, 0.47, 4.6, null], "900 K": [0.046, 0.46, 4.5, null]}}, "fermi_level_above_the_conduction_band_bottom_eV": {"300 K": [-0.06, 0.0, 0.13, null], "600 K": [-0.18, -0.06, 0.11, null], "900 K": [-0.32, -0.13, 0.08, null]}, "conductivity_mass_in_electron_masses": {"300 K": [0.59, 0.59, 0.61, null], "600 K": [0.61, 0.61, 0.62, null], "900 K": [0.63, 0.63, 0.64, null]}, "seebeck_mass_in_electron_masses": {"300 K": [0.57, 0.57, 0.58, null], "600 K": [0.58, 0.58, 0.59, null], "900 K": [0.59, 0.59, 0.59, null]}, "highest_power_factor_over_relaxation_time_1e10_W_per_m_K2_s": {"300 K": 3.1, "600 K": 8.7, "900 K": 16}, "doping_at_that_power_factor_per_cm3": {"300 K": 4e+19, "600 K": 1e+20, "900 K": 2e+20}, "seebeck_coefficient_at_that_power_factor_microvolt_per_K": {"300 K": -129, "600 K": -134, "900 K": -137}, "gap_of_these_bands_eV": 6.51}, "structure": {"cell": {"a": 6.25, "b": 5.366, "c": 4.943}, "sites": [["Li", "2a", 0, 0.1655, 0], ["Li", "4b", 0.2478, 0.331, 0.4999], ["As", "2a", 0, 0.8296, 0.4924], ["O", "2a", 0, 0.1285, 0.602], ["O", "2a", 0, 0.8245, 0.1498], ["O", "4b", 0.2219, 0.6804, 0.6047]], "relaxed_in": "r²SCAN", "starting_structure": "a calculated one from the Materials Project"}, "ground_state": {"method": "r²SCAN", "program": "dft", "energy_above_hull_meV_per_atom": 0, "magnetic_order": "none"}, "notes_on_the_results": {"notes": ["The bands are r²SCAN's, corrected by a fit to HSE06's own levels at 42 k-points. Near the edges the fit misses a point that is left out of it by about 8 meV, on average.", "The bands have a gap of 6.51 eV, against a gap of 5.24 eV in r²SCAN with spin–orbit coupling.", "Within 0.3 eV of their bottom, the conduction bands have minima at Γ (one valley).", "A null Seebeck coefficient at one doping is where the Fermi level would lie over 0.5 eV beyond the gap, which wasn't calculated."]}, "run_times": {"this_property": ["r²SCAN+SOC single point with band energies, 4 runs (16 atoms, 72 k-points): from 14 s (bands at 12 k-points) to 36 s (bands at 54 k-points) on 16 vCPUs (Intel Xeon), summing to 96 s.", "Gaussian-process model of a hybrid's correction to the bands, 3 runs: 1 to 2 s each on 4 vCPUs (Intel Xeon), summing to 5 s.", "HSE06+SOC single point with band energies, 2 runs (16 atoms, 36 k-points, light settings): 92 s (bands at 12 k-points) and 2.0 min (bands at 18 k-points) on 16 vCPUs (Intel Xeon).", "BoltzTraP2, band interpolation and Boltzmann transport (16 atoms, 26 bands, 113 irreducible k-points): 10 s on 4 vCPUs (AMD EPYC).", "BoltzTraP2, band interpolation and search for valleys (16 atoms, 26 bands, 113 irreducible k-points): 3 s on 4 vCPUs (Intel Xeon).", "Together these used 84 vCPU-minutes."]}}